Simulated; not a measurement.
{"formula": "Hf3Sn", "space_group": "I4/mmm", "property": "orbital make-up of the electronic states", "method": {"name": "r²SCAN, with Löwdin's projections of the states", "program": "our DFT code", "known_error": "In our tests on 61 crystals, our DFT code and VASP agreed within 0.05 eV on a centre and 1 point on a share nine times in ten, but another choice of orbitals often changes a share by 10 to 60% of itself, and typically moves a centre by 0.1 eV, or by 0.3 for an early metal's d and 0.7 for a metal's p."}, "notes": ["Our DFT code projects the states on free atoms' orbitals, made orthogonal by Löwdin's method, and our own script averages over energy, so counts and shares are approximate.", "A shell's centre is the mean energy of the middle 80% of its filled states, over all its element's atoms, and its marks are the means around their 10% and 90% points. Its count includes its share of the bonds, so a formally empty shell has one too.", "Energies are from the Fermi level, and states are counted down to −17 eV. A shell may have gaps between its marks, so its centre is a mean and needn't be a level. Weight in a distant band can pull a mark far out, and the centre too.", "Densities of states are of both spins, and are converged to about 5%, except beside narrow peaks and in dips. Those at the Fermi level are averaged over about 0.1 eV, so beside a steep edge they take in its tail.", "The rest of the states lies in shells that aren't named, such as most elements' outer s, or in no orbital, as between the atoms. Most metals' empty p shells aren't projected on, so their neighbours' counts and shares take in part of that weight.", "These states are calculated without spin–orbit coupling, which would split Hf 5d and Sn 5p."], "structure": {"cell": {"a": 4.302, "c": 9.406}, "sites": [["Hf", "2a", 0, 0, 0], ["Hf", "4d", 0, 0.5, 0.25], ["Sn", "2b", 0, 0, 0.5]], "relaxed_in": "r²SCAN", "starting_structure": "a calculated one from the Materials Project"}, "values": {"filled_shells": {"Hf 5d": {"electrons_per_atom": 3.1, "centre_eV": -1.88, "lower_mark_eV": -4.9, "upper_mark_eV": -0.5}, "Sn 5s": {"electrons_per_atom": 1.2, "centre_eV": -8.53, "lower_mark_eV": -9.4, "upper_mark_eV": -5.8}, "Sn 5p": {"electrons_per_atom": 3.0, "centre_eV": -3.43, "lower_mark_eV": -5.4, "upper_mark_eV": -1.2}}, "states_at_the_fermi_level_per_eV_per_atom": 0.56, "mean_states_per_eV_per_atom_in_ranges_from_the_fermi_level": {"−1.5 to 0 eV": 0.8, "−0.3 to 0 eV": 0.4, "0 to 0.3 eV": 0.96, "0 to 1.5 eV": 0.81}, "shares_at_the_fermi_level_percent": {"Hf 5d": 85, "Sn 5p": 7, "the rest": 7}, "states_at_the_fermi_level_per_eV_per_atom_of_its_element": {"Hf 5d": 0.63, "Sn 5s": 0.009, "Sn 5p": 0.16}}, "ground_state": {"method": "r²SCAN", "program": "our DFT code", "energy_above_hull_meV_per_atom": 14, "magnetic_order": "none"}, "notes_on_the_results": {"notes": ["Within 1.5 eV of the Fermi level the density of states, per eV and atom and averaged over about 0.1 eV, is highest (1.23) at +0.30 eV. It stays above half of that from +0.03 to +0.88 eV. Within 1.5 eV of the Fermi level it is lowest (0.31) at +1.05 eV."]}, "run_times": {"this_property": ["Our DFT code, r²SCAN single point with density of states (4 atoms, 9×9×9 k-mesh, 17×17×17 k-mesh for the density of states): 30 s on 4 vCPUs (AMD EPYC)."]}}